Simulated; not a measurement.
{"material": "amorphous SiO₂/largely crystalline HfO₂ with an oxide layer of 75% Mo and 25% Pb", "family": "dipole layers between amorphous silica and largely crystalline hafnia", "design": {"dopant": "Mo", "codopant": "Pb", "share": 25}, "added_cations_1e14_per_cm2": {"Mo": 5.44, "Pb": 1.81}, "method": "Learned potentials made this structure. NEP89 quenched the two films, and PET-MAD relaxed them, and then, with every mass set to 25 u, melted the middle of the stack at 5000 K, held it at 3200 K for 4.5 ps, cooled it to 1400 K in 9 ps and then to 100 K, and relaxed it. r²SCAN at 500 eV (PAW, Γ point, dipole correction) then relaxed it for up to 12 steps, towards 0.12 eV/Å. Atoms tagged 0 stayed where the potentials put them, and those tagged 2 moved as one body. The undoped stacks' and crystalline oxides' values were calculated beforehand in the DFT code, with the same PAW files. A threshold shift is the vacuum step of a blank, which is the same stack with a layer of HfO₂, less this stack's.", "check_against_measurements": "This method missed its check: for six elements, differences between mean shifts were 0.32 V off, where 0.25 was allowed and predicting no change gives 0.44. That supports a large change's direction, and not its size. The other quantities are unchecked. No measured shift was compared for Mo. No measured shift was compared for Pb.", "limits": "There is no silicon channel, gate metal or fixed charge, and the layer was put at the interface by hand. The potentials have no explicit long-range electrostatics. PET-MAD's energies favour large dipoles more than r²SCAN's do, so it probably exaggerates differences between layers. The slab's free faces can set its gap. The melt's height is fixed by an assumed volume for each oxide, which the added thickness mostly repeats.", "note": "This is one small glass. Its step scatters from glass to glass by 0.6 to 1.2 V, depending on the layer, so only the mean of many is a prediction. A state's shares are as the DFT code divides it among the atoms, and another division would give other shares.", "zero_of_the_shifts": "The blank only adds HfO₂ to HfO₂, which should shift nothing, yet its vacuum step lies 0.26 ± 0.05 V from that of the stack with no layer, for an unknown cause. So the zero of these shifts is unsure by about that much, and those from the blank were mostly more negative than the measured ones.", "threshold_shift_of_all_cells_V": {"mean": -0.467, "standard_error": 0.072, "cells": 124, "mean_from_the_stack_with_no_layer": -0.209}, "left_out_of_the_mean_because": "the gap was under 0.2 eV", "r2SCAN": {"vacuum_step_hafnia_less_silica_eV": -1.087, "slab_gap_eV": 0.015, "highest_filled_state_shares": {"O": 0.34, "Si": 0.0, "Hf": 0.03, "Mo": 0.63, "Pb": 0.0}, "lowest_empty_state_shares": {"O": 0.32, "Si": 0.0, "Hf": 0.05, "Mo": 0.63, "Pb": 0.0}, "threshold_shift_V": 0.089, "largest_force_left_eV_per_angstrom": 0.294, "dopants": {"Mo": {"effective_coordination_number": 4.26, "oxygen_bond_angstrom": 1.833, "share_of_its_oxygens_on_Si": 0.11, "share_of_its_oxygens_on_Hf": 0.56}, "Pb": {"effective_coordination_number": 2.99, "oxygen_bond_angstrom": 2.337, "share_of_its_oxygens_on_Si": 0.14, "share_of_its_oxygens_on_Hf": 0.0}}, "Si_O_Si_bridges": 45, "oxygens_on_one_Si": 6, "O_O_bonds": 1}, "structure_from_the_learned_potentials": {"cell_angstrom": [10.5, 10.5, 31.0], "elements": "O O Si Si Si Si O Si O O O Si O O O O O O O O Si Si Si Si O O O O O O O Si O O O O O O Si O Si O O O Si Si Si Si O O Si Si Si O O O Si O O O O O O Si Si Si O O O O O O Hf O O O Hf O Hf O O Hf Hf O Hf O O O O Hf O Hf Hf O O O O O O O O O O O O O O O O Hf O O Hf Hf O Hf O O O O Hf Hf Hf O Hf Hf Hf Hf O O O O O O Hf O O O O Hf Hf O O Hf O O O O O Mo O O Mo O O O Mo O O O O O Mo O Pb Mo O O Pb O Mo O", "tags": "0100001111100111010100100100001000100110110110111110111110110001001100001121112222212221222111221122212121111112122221121212122112112221121121211111111111111111111111111111", "positions_angstrom": [[1.488, 1.186, 7.164], [3.576, 1.456, 10.101], [5.208, 3.607, 6.508], [2.001, 6.512, 8.729], [0.108, 1.765, 7.859], [2.524, 10.424, 6.939], [0.292, 4.068, 11.651], [9.123, 1.071, 13.895], [3.78, 3.339, 11.947], [4.021, 0.6, 12.497], [6.519, 2.618, 12.707], [10.142, 4.735, 8.159], [2.964, 9.984, 8.457], [9.259, 1.077, 9.908], [4.715, 9.602, 10.432], [7.819, 0.182, 13.516], [0.076, 7.246, 5.365], [4.511, 7.812, 19.372], [6.92, 10.474, 6.377], [5.892, 9.116, 12.749], [5.449, 0.636, 6.711], [6.545, 5.991, 6.65], [4.151, 4.909, 11.713], [3.738, 6.014, 6.373], [5.057, 3.62, 8.125], [6.55, 3.84, 10.259], [7.717, 6.801, 5.894], [5.443, 2.107, 6.032], [2.614, 6.814, 5.541], [1.752, 9.341, 6.007], [2.233, 7.213, 10.16], [5.653, 4.68, 9.188], [9.348, 0.839, 7.35], [1.266, 7.563, 7.733], [9.876, 8.982, 10.445], [9.539, 5.99, 7.338], [3.376, 6.123, 7.958], [3.327, 8.508, 12.331], [9.496, 4.814, 11.029], [9.103, 8.836, 6.48], [4.495, 9.586, 12.036], [0.141, 1.358, 9.476], [10.342, 3.314, 7.378], [9.693, 1.893, 12.653], [6.749, 4.023, 11.858], [9.23, 7.217, 6.294], [3.276, 1.822, 11.651], [7.459, 9.472, 12.493], [4.441, 5.244, 10.143], [9.24, 4.392, 9.48], [0.568, 2.799, 12.643], [4.172, 0.146, 9.336], [2.346, 7.336, 11.774], [8.266, 4.493, 12.047], [9.617, 6.421, 10.998], [0.855, 7.739, 12.332], [9.876, 7.867, 11.638], [7.96, 9.428, 8.574], [1.714, 1.828, 12.02], [7.532, 10.083, 11.005], [6.523, 4.466, 6.082], [3.907, 4.44, 5.946], [3.986, 0.092, 6.191], [8.714, 9.992, 9.917], [1.427, 7.761, 6.117], [8.323, 10.082, 7.148], [5.624, 5.064, 12.425], [3.008, 5.917, 12.274], [5.176, 6.732, 6.183], [1.083, 5.178, 8.769], [6.45, 5.825, 8.301], [5.37, 0.556, 8.33], [7.538, 1.755, 21.536], [8.166, 5.069, 15.809], [7.563, 4.208, 23.813], [2.244, 0.357, 21.941], [4.134, 6.838, 21.437], [0.482, 5.72, 20.028], [7.564, 7.989, 25.192], [0.568, 6.742, 23.61], [4.064, 4.214, 23.822], [5.814, 5.325, 24.096], [4.062, 7.992, 25.197], [9.301, 5.649, 21.945], [5.814, 0.081, 24.104], [0.564, 4.213, 23.822], [9.313, 1.443, 25.584], [0.454, 1.249, 16.928], [2.312, 1.448, 25.592], [4.063, 2.744, 25.216], [5.814, 1.445, 25.582], [0.554, 7.054, 21.516], [7.591, 7.014, 21.486], [2.279, 5.7, 21.928], [2.314, 9.14, 25.629], [2.313, 3.893, 25.635], [4.039, 5.296, 20.062], [5.94, 9.426, 18.061], [9.31, 3.888, 25.634], [0.566, 9.467, 23.812], [4.056, 1.495, 23.629], [5.848, 0.344, 21.973], [2.312, 6.698, 25.575], [6.433, 7.139, 16.974], [7.562, 1.49, 23.627], [9.284, 8.17, 21.74], [9.343, 0.414, 21.945], [5.858, 5.586, 21.906], [4.044, 0.066, 20.189], [7.776, 8.684, 17.622], [4.563, 2.968, 19.048], [4.052, 6.743, 23.611], [9.316, 9.676, 20.317], [0.565, 7.99, 25.197], [5.816, 9.136, 25.624], [2.314, 0.086, 24.11], [7.564, 9.463, 23.806], [8.806, 6.933, 17.682], [8.518, 9.487, 15.968], [4.062, 9.468, 23.812], [5.88, 9.604, 20.179], [0.563, 2.743, 25.216], [2.079, 4.463, 20.216], [9.315, 6.693, 25.564], [0.563, 1.83, 21.543], [9.314, 5.324, 24.096], [2.313, 5.33, 24.101], [5.953, 4.322, 20.19], [5.644, 2.841, 21.568], [5.817, 3.89, 25.635], [6.05, 3.641, 15.294], [7.537, 0.36, 20.067], [5.812, 6.696, 25.562], [0.565, 1.495, 23.629], [7.563, 2.741, 25.212], [2.499, 2.866, 21.425], [9.308, 2.907, 21.839], [9.312, 9.134, 25.622], [0.561, 8.524, 20.062], [9.286, 4.316, 20.329], [9.315, 0.08, 24.105], [2.353, 4.312, 18.18], [7.562, 6.737, 23.608], [4.074, 1.552, 21.57], [8.386, 2.08, 15.008], [7.677, 8.383, 19.79], [9.012, 4.279, 18.177], [8.616, 8.311, 12.618], [2.467, 9.725, 18.481], [7.849, 5.405, 17.431], [0.594, 0.453, 20.047], [0.47, 3.185, 19.985], [6.532, 2.228, 14.532], [2.582, 8.201, 21.303], [6.098, 4.662, 18.001], [3.964, 8.628, 16.378], [10.222, 10.179, 16.449], [1.038, 9.098, 16.31], [7.57, 5.673, 19.964], [10.294, 0.242, 14.604], [3.788, 3.095, 16.352], [5.474, 1.007, 15.122], [2.084, 9.727, 20.161], [7.603, 3.129, 20.038], [0.295, 3.533, 16.174], [4.771, 7.652, 17.564], [9.443, 9.787, 18.219], [5.789, 8.116, 21.576], [3.061, 0.231, 16.338], [4.048, 6.032, 17.205], [4.097, 4.085, 17.69], [0.921, 3.238, 14.141]]}, "structure_after_r2SCAN": {"cell_angstrom": [10.5, 10.5, 31.0], "elements": "O O Si Si Si Si O Si O O O Si O O O O O O O O Si Si Si Si O O O O O O O Si O O O O O O Si O Si O O O Si Si Si Si O O Si Si Si O O O Si O O O O O O Si Si Si O O O O O O Hf O O O Hf O Hf O O Hf Hf O Hf O O O O Hf O Hf Hf O O O O O O O O O O O O O O O O Hf O O Hf Hf O Hf O O O O Hf Hf Hf O Hf Hf Hf Hf O O O O O O Hf O O O O Hf Hf O O Hf O O O O O Mo O O Mo O O O Mo O O O O O Mo O Pb Mo O O Pb O Mo O", "tags": "0100001111100111010100100100001000100110110110111110111110110001001100001121112222212221222111221122212121111112122221121212122112112221121121211111111111111111111111111111", "positions_angstrom": [[1.488, 1.186, 7.164], [3.565, 1.438, 10.118], [5.208, 3.607, 6.508], [2.001, 6.512, 8.729], [0.108, 1.765, 7.859], [2.524, 10.424, 6.939], [0.281, 3.906, 11.651], [9.236, 0.97, 14.113], [3.82, 3.316, 11.947], [4.117, 0.58, 12.488], [6.616, 2.602, 12.658], [10.142, 4.735, 8.159], [2.964, 9.984, 8.457], [9.32, 1.034, 9.935], [4.765, 9.607, 10.412], [8.016, -0.019, 13.678], [0.076, 7.246, 5.365], [5.209, 7.9, 20.056], [6.92, 10.474, 6.377], [5.979, 9.106, 12.745], [5.449, 0.636, 6.711], [6.545, 5.991, 6.65], [4.174, 4.885, 11.716], [3.738, 6.014, 6.373], [5.057, 3.62, 8.125], [6.574, 3.842, 10.233], [7.717, 6.801, 5.894], [5.443, 2.107, 6.032], [2.614, 6.814, 5.541], [1.752, 9.341, 6.007], [2.262, 7.206, 10.154], [5.653, 4.68, 9.188], [9.348, 0.839, 7.35], [1.266, 7.563, 7.733], [9.901, 8.901, 10.388], [9.539, 5.99, 7.338], [3.376, 6.123, 7.958], [3.43, 8.475, 12.296], [9.553, 4.75, 11.035], [9.103, 8.836, 6.48], [4.586, 9.575, 12.024], [0.176, 1.343, 9.466], [10.342, 3.314, 7.378], [9.783, 1.712, 12.792], [6.785, 4.014, 11.832], [9.23, 7.217, 6.294], [3.322, 1.787, 11.688], [7.566, 9.422, 12.544], [4.446, 5.232, 10.144], [9.253, 4.374, 9.479], [0.585, 2.707, 12.729], [4.172, 0.146, 9.336], [2.408, 7.335, 11.768], [8.29, 4.522, 12.03], [9.791, 6.343, 11.004], [0.927, 7.766, 12.326], [9.953, 7.815, 11.612], [7.96, 9.428, 8.574], [1.784, 1.779, 12.135], [7.637, 10.092, 11.076], [6.523, 4.466, 6.082], [3.907, 4.44, 5.946], [3.986, 0.092, 6.191], [8.75, 9.955, 9.926], [1.427, 7.761, 6.117], [8.323, 10.082, 7.148], [5.656, 5.048, 12.4], [3.03, 5.896, 12.269], [5.176, 6.732, 6.183], [1.083, 5.178, 8.769], [6.45, 5.825, 8.301], [5.37, 0.556, 8.33], [8.272, 1.832, 22.114], [8.637, 4.82, 16.449], [8.289, 4.366, 24.381], [2.979, 0.475, 22.48], [4.84, 6.977, 21.993], [1.21, 5.81, 20.628], [8.29, 8.146, 25.76], [1.294, 6.9, 24.178], [4.789, 4.371, 24.39], [6.54, 5.482, 24.664], [4.788, 8.149, 25.765], [10.013, 5.777, 22.53], [6.54, 0.238, 24.672], [1.289, 4.37, 24.39], [10.039, 1.6, 26.152], [0.324, 1.632, 17.219], [3.038, 1.605, 26.16], [4.789, 2.901, 25.784], [6.54, 1.602, 26.15], [1.282, 7.176, 22.068], [8.304, 7.137, 22.036], [3.008, 5.848, 22.521], [3.04, 9.298, 26.196], [3.039, 4.05, 26.203], [4.761, 5.408, 20.684], [6.574, 9.456, 18.614], [10.036, 4.046, 26.202], [1.292, 9.624, 24.38], [4.782, 1.652, 24.197], [6.544, 0.478, 22.506], [3.038, 6.855, 26.143], [7.091, 7.057, 17.728], [8.288, 1.648, 24.195], [9.992, 8.296, 22.276], [10.07, 0.502, 22.493], [6.575, 5.744, 22.513], [4.745, 0.19, 20.722], [8.395, 8.644, 18.188], [5.187, 2.986, 20.109], [4.777, 6.9, 24.179], [10.025, 9.778, 20.82], [1.291, 8.148, 25.765], [6.541, 9.294, 26.192], [3.039, 0.244, 24.678], [8.289, 9.62, 24.374], [9.468, 6.902, 18.1], [8.934, 9.531, 16.495], [4.788, 9.625, 24.38], [6.553, 9.702, 20.731], [1.289, 2.901, 25.784], [2.798, 4.522, 20.826], [10.04, 6.85, 26.132], [1.283, 1.92, 22.111], [10.039, 5.481, 24.664], [3.039, 5.488, 24.669], [6.647, 4.37, 20.914], [6.464, 2.981, 22.376], [6.542, 4.047, 26.202], [6.198, 3.88, 15.15], [8.243, 0.439, 20.622], [6.538, 6.853, 26.13], [1.291, 1.652, 24.197], [8.289, 2.899, 25.78], [3.153, 2.995, 22.139], [10.029, 3.01, 22.457], [10.038, 9.291, 26.19], [1.264, 8.621, 20.595], [10.006, 4.409, 20.933], [10.041, 0.238, 24.673], [3.048, 4.165, 18.889], [8.288, 6.894, 24.176], [4.823, 1.78, 22.008], [8.418, 2.073, 15.053], [8.39, 8.461, 20.324], [9.76, 4.37, 18.8], [8.67, 8.201, 12.568], [3.216, 9.689, 19.051], [8.472, 5.364, 18.069], [1.315, 0.557, 20.571], [1.168, 3.27, 20.608], [6.641, 2.39, 14.524], [3.244, 8.328, 21.922], [6.838, 4.547, 18.727], [4.625, 8.544, 16.882], [10.556, 10.427, 16.855], [1.597, 9.624, 16.699], [8.277, 5.765, 20.547], [10.432, 0.319, 14.944], [4.77, 2.987, 17.184], [5.553, 1.201, 15.101], [2.799, 9.826, 20.734], [8.319, 3.218, 20.664], [0.55, 3.787, 16.28], [5.379, 7.673, 18.204], [10.07, 9.859, 18.67], [6.531, 8.259, 22.174], [3.755, 0.14, 16.956], [4.732, 5.956, 17.93], [4.844, 4.108, 18.435], [0.883, 3.271, 14.195]]}, "run_times": ["melt and quench of 2 cells with the learned potential PET-MAD, 64 runs (172 atoms): 2,298 to 9,386 s each on 4 vCPUs (AMD EPYC, Intel Xeon).", "r²SCAN relaxation, 128 runs (172 atoms): 112 to 1,208 s each on 16 vCPUs (AMD EPYC, Intel Xeon).", "HSE06 single point, 4 runs (172 atoms): 526 to 946 s each on 16 vCPUs (AMD EPYC, Intel Xeon)."]}